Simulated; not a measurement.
{"formula": "BaCaMg2Rh", "space_group": "P4/mmm", "property": "relaxed structure and formation energy", "method": {"name": "r²SCAN", "program": "dft", "known_error": "On alloys and other crystals with few anions or none in our tests, it missed measured formation enthalpies by 0.05 eV per atom and volumes by 1.5% on average. Its competing phases and elements may have used any of our builds. Put on one zero, their energies agreed within 0.13 meV per atom in nine of ten, but about one magnetic run in fifty ended in another state."}, "notes": ["A learned potential took the relaxation's first steps, and DFT finished it. No distortion of lower symmetry was looked for, except any that an order of spins or orbitals brings, so the crystal may be unstable against one.", "The hull is built from a list of measured and predicted phases of these elements, in the same method. Most of those were relaxed by a learned potential and then loosely by DFT, which in a few left the potential's cell as it was.", "In our tests the cohesive energies of 22 transition metals missed by 0.4 eV per atom on average, and a compound carries its elements' errors in proportion.", "The states at the Fermi level are averaged over about 0.1 eV.", "The formation energy is relative to bcc Ba, fcc Ca, hcp Mg and fcc Rh.", "Our list of phases has no other structure of this formula, so none was compared."], "caution": "Some of these results are doubtful; see the notes after them.", "values": {"formation_energy_eV_per_atom": -0.243, "energy_above_hull_meV_per_atom": 65, "cohesive_energy_eV_per_atom": 2.84, "band_gap_eV": 0.0, "states_at_fermi_level_per_eV_per_atom": 0.57, "unenhanced_sommerfeld_coefficient_mJ_per_K2_per_mol_of_atoms": 1.34, "density_g_per_cm3": 3.69, "volume_Å3_per_atom": 29.58, "magnetic_order": "antiferromagnetic", "kind_of_order_is_decided_in_this_method": true, "net_moment_μB_per_formula_unit": 0.0, "dimensions_of_bonding": 3, "is_polar": false, "nearest_neighbours_Å": {"Mg–Rh": 2.63, "Ca–Rh": 2.67, "Ba–Ca": 3.72}, "neighbours": {"Ba": "4 Ca at 3.72 Å and 8 Mg at 3.75 Å [cuboctahedron]", "Ca": "2 Rh at 2.67 Å (180° apart) and 4 Ba at 3.72 Å", "Mg": "2 Rh at 2.63 Å (180° apart), 4 Mg at 3.72 Å, 4 Ba at 3.75 Å and 4 Ca at 3.75 Å", "Rh": "4 Mg at 2.63 Å and 2 Ca at 2.67 Å"}, "lowest_mixture_of_other_formulas": [{"formula": "CaMg2Rh", "space_group": "Pnma", "share_of_atoms": 0.8, "formation_energy_eV_per_atom": -0.385, "structure_is_by_analogy": true}, {"formula": "Ba", "share_of_atoms": 0.2}], "energy_above_that_mixture_meV_per_atom": 65}, "structure": {"cell": {"a": 5.264, "c": 5.339}, "sites": [["Ba", "1a", 0, 0, 0], ["Ca", "1c", 0.5, 0.5, 0], ["Mg", "2e", 0, 0.5, 0.5], ["Rh", "1d", 0.5, 0.5, 0.5]], "relaxed_in": "r²SCAN", "before_relaxation": {"source": "a calculated one from the Alexandria database", "space_group": "P4/mmm", "cell": {"a": 5.283, "c": 5.367}, "sites": [["Ba", "1a", 0, 0, 0], ["Ca", "1c", 0.5, 0.5, 0], ["Mg", "2e", 0, 0.5, 0.5], ["Rh", "1d", 0.5, 0.5, 0.5]]}}, "notes_on_the_results": {"notes": ["Only some starts reach its moments, and DFT often gives such a metal moments that the real one lacks, so this one's may not be real."]}, "run_times": {"relaxation_and_ground_state": ["The learned potential PET-MAD, first guess at the structure, which DFT may not use (5 atoms): 13 s on 4 vCPUs (AMD EPYC).", "r²SCAN single point, 12 runs: from 6 s (5 atoms, 250 k-points, light settings) to 40 s (10 atoms, 128 k-points, spin-polarised, light settings) on 4 vCPUs (AMD EPYC), summing to 3.5 min.", "r²SCAN single point (10 atoms, 320 k-points, spin-polarised): 18 s on 16 vCPUs (AMD EPYC).", "r²SCAN relaxation, 2 runs (5 atoms): 13 s (250 k-points, 5 steps) and 17 s (588 k-points, 4 steps) on 4 vCPUs (AMD EPYC).", "r²SCAN relaxation, 3 runs (4 steps): from 9 s (5 atoms, 640 k-points) to 31 s (10 atoms, 320 k-points, spin-polarised) on 16 vCPUs (AMD EPYC), summing to 56 s.", "r²SCAN single point with band energies (10 atoms, 320 k-points, bands at 162 k-points, spin-polarised): 37 s on 16 vCPUs (AMD EPYC).", "Together these used 46 vCPU-minutes."]}}